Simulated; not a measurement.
{"formula": "La2Si2O7", "space_group": "P1", "property": "point defect", "of": {"defect": "Sm on La's site", "site": ["La", "1a", 0.0624, 0.5271, 0.481]}, "method": {"name": "r²SCAN supercell at one k-point, searched from several starting structures in PBEsol, corrected for its size, and set against HSE06's band edges, with the 4f electrons of Sm held in the core, as many as Sm³⁺ has", "program": "VASP 6.6.1, with our DFT code for the band edges and the permittivity, and pydefect 0.10.1 for the correction", "known_error": "This sort of defect wasn't checked systematically, but donors' levels deeper than 0.1 eV were 0.4 eV from measured ones on average, and anion vacancies' 0.6 eV; any level at which the 4f shell of Sm gains or loses an electron is missing, and so is any charge that needs one; formation energies were 0.5 eV off for Schottky and Frenkel pairs, nearly all in halides, and a like calculation of neutral oxygen vacancies was 0.8 eV off."}, "notes": ["An electron that might trap itself beside it wasn't sought. Only the nearest neighbours are listed, so longer bonds may be left out. HSE06 often makes so wide a gap too narrow, by a few tenths of an eV or, in the widest, by over 2 eV, so levels may lie further from one edge or both than is given, and one just inside the true gap may be missed. The edges' error also passes into the formation energies of charged states, and of those with a shallow or localised carrier.", "The remaining notes are on the crystal's structure and ground state.", "The gap in r²SCAN is typically 20 to 30% too narrow, by our tests."], "caution": "Some of these results are doubtful; see the notes after them.", "values": {"host_band_gap_eV": 6.16, "stable_charges": [0, -1], "transition_levels": [{"charges": "0/-1", "above_valence_band_eV": 5.74, "below_conduction_band_eV": 0.42}], "formation_energy_with_fermi_level_at_valence_band_top_eV": {"0": 0.02, "-1": 5.76, "-2": 12.1}, "formation_energy_with_fermi_level_in_mid_gap_eV": 0.02, "growth_for_these_energies": {"favours_the_defect": "most", "chemical_potentials_from_elements_at_0_K_eV": {"Sm": -8.1, "La": -8.12}, "in_equilibrium_with": ["solid Sm₂Si₂O₇ from the Materials Project"]}, "unpaired_electrons_outside_4f_shells": {"0": 0, "-1": 1}}, "structure": {"cell": {"a": 6.768, "b": 6.952, "c": 6.988, "alpha": 63.68, "beta": 88.03, "gamma": 88.82}, "sites": [["La", "1a", 0, 0, 0], ["La", "1a", 0.0624, 0.5271, 0.481], ["La", "1a", 0.3081, 0.003, 0.4921], ["La", "1a", 0.5745, 0.4412, 0.8538], ["Si", "1a", 0.1111, 0.4818, 0.9661], ["Si", "1a", 0.4614, 0.8725, 0.0539], ["Si", "1a", 0.5766, 0.4371, 0.3561], ["Si", "1a", 0.8082, 0.0183, 0.497], ["O", "1a", 0.0267, 0.6077, 0.0987], ["O", "1a", 0.2397, 0.6227, 0.7421], ["O", "1a", 0.2565, 0.2794, 0.0967], ["O", "1a", 0.3138, 0.9631, 0.857], ["O", "1a", 0.3205, 0.8202, 0.2652], ["O", "1a", 0.3667, 0.3552, 0.4779], ["O", "1a", 0.5556, 0.6257, 0.107], ["O", "1a", 0.6385, 0.0407, 0.01], ["O", "1a", 0.6437, 0.8488, 0.6441], ["O", "1a", 0.6755, 0.2317, 0.3233], ["O", "1a", 0.7085, 0.5079, 0.4982], ["O", "1a", 0.9316, 0.3906, 0.874], ["O", "1a", 0.9541, 0.9165, 0.3747], ["O", "1a", 0.9636, 0.1155, 0.6073]], "relaxed_in": "r²SCAN", "starting_structure": "a guess, made by putting other elements into another crystal's structure, and relaxing or resizing it with learned potentials"}, "ground_state": {"method": "r²SCAN", "program": "our DFT code", "energy_above_hull_meV_per_atom": 18, "magnetic_order": "none"}, "notes_on_the_results": {"notes": ["Charges from +2 to −2 were calculated, in a supercell of 66 atoms whose images lie 9.6 Å apart. There, at one mean-value k-point, away from Γ, VASP relaxed 20 defect structures with PBEsol, and then, with r²SCAN, the best at each charge that the defect held. A relaxation stops, often at its first step in the second functional, once it is predicted to gain under 4 meV more in the first or 8 meV in the second, and that gain is counted. One that runs out of steps may have up to 50 meV left. The size correction (after Kumagai and Oba) uses a static permittivity of 11.5 to 14.9 by axis. Of three sites it is on the one that is lowest at a charge of 0, by 0.04 and 0.28 eV in PBEsol. Its other charges were started only there, and on another site its levels may differ. Of the four sites that La has, only three were calculated.", "Aligned by the mean electrostatic potential, HSE06's valence-band top lies 0.78 eV below r²SCAN's, and its conduction-band bottom 0.36 eV above r²SCAN's, whose gap is 5.02 eV with the supercell's settings. Unless it is said below, a deep level stays put while those edges move, so its depth changes by that edge's shift.", "At a charge of 0, it has 8 O at 2.31 to 2.71 Å, where La had 8 O at 2.36 to 2.69 Å. At a charge of −1, with one unpaired electron and 72% of the atoms' spin on one Sm and one La, it has 8 O at 2.34 to 2.73 Å, where La had 8 O at 2.36 to 2.69 Å. At a charge of +1 the defect has the localised hole. 69% of its orbital is on one O, with 16% on another O nearby. The first O's bond to Si, of 1.61 Å, lengthens by 0.04 Å, and its 2 bonds to La, of 2.37 to 2.44 Å, lengthen by between 0.14 and 0.22 Å.", "The following capture's numbers are only for information, and aren't settled, since the energy of one of its two charges isn't. At a charge of +1 the defect can capture an electron from the conduction-band bottom, which frees 5.12 eV. The atoms then move, by 2.9 amu^½ Å in mass-weighted distance, and give 1.31 eV to phonons, so the emission peaks at 3.81 eV. Of that relaxation, 0.41 eV is the correction for the cell's size, mostly for the ions' polarisation beyond it. The motion and its forces are only those within the cell. By the forces that set off that motion, the phonons' mean energy is 64 meV, and so the Huang–Rhys factor is 21. That makes the band 0.68 eV wide at half its height in the cold, and 0.74 eV at 300 K. The two states' parabolas cross 2.8 eV up, which is the classical barrier to capture without light. Any error in HSE06's gap passes into these energies.", "The 4f electrons of Sm are held in the core, so any band edge, level or trapping that they would bring is left out. Much of the conduction-band bottom lies on La, whose 4f levels r²SCAN misplaces, so the defect's levels are less sure than usual.", "A hole traps itself beside it by 1.04 eV, and in the perfect crystal by 1.00 eV, so the defect hardly binds it, and the energy and levels at a charge of +1 aren't counted.", "These numbers aren't settled, and are only for information. With the Fermi level at the valence-band top, the formation energy came out at −0.15 eV at a charge of +2 and −1.02 eV at +1. A localised carrier's energy is from an orbital of the distorted cell without it, and moves with its band edge from r²SCAN to HSE06. Counted from the valence-band top, the runs put the level (+1/0) at 1.04 eV.", "O₂ is taken as no richer than at 1000 K and 1 bar, and all else is at 0 K. With the Fermi level less than 0.40 eV below the conduction-band bottom its energy is below zero, so it would form until it had pushed the Fermi level back.", "The remaining notes are on the crystal's structure and ground state.", "The crystal lies 18 meV per atom above another structure of this formula, in space group P4_1."]}, "run_times": {"this_property": ["Our DFT code, r²SCAN single point (22 atoms, 36 k-points): 34 s on 4 vCPUs (Intel Xeon).", "Our DFT code, HSE06 single point with band energies (22 atoms, 3×3×3 k-mesh, bands at 2 k-points): 97 s on 16 vCPUs (AMD EPYC).", "Our DFT code, r²SCAN single point with band energies (22 atoms, 72 k-points, bands at 4 k-points): 18 s on 16 vCPUs (Intel Xeon).", "Our DFT code, r²SCAN DFPT Γ-point phonons, permittivity and Born charges with their ground state (22 atoms, 36 k-points, further k-points of its own for the field's response): 75 s on 16 vCPUs (AMD EPYC).", "pydefect, finite-size charge corrections, 24 runs: 2 to 4 s each on 4 vCPUs, summing to 65 s.", "Its runs, timed or not, include those on the perfect crystal, and any on an element, but not those behind its hull of competing phases."]}}